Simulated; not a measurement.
{"series": "Ions by the loss of NCMe from MF4(NCMe), in the gas", "what_changes": "the central atom, M", "about": "These values are gathered from the members' own records, and the series may have further members that aren't given here. A pair of members is compared in the methods that have both. The methods disagree on it if two put it in opposite orders, each by more than any stated margin, and it's otherwise too close to tell if one is within that margin. Signs are counted likewise. A percentage is null where the mean size is within the margin. Agreement between methods doesn't show that they're right.", "quantities": [{"quantity": "the threshold at 0 K of dissociative ionisation, in eV", "methods_and_checks": ["A threshold is the least energy that an electron has to bring for the parts at rest, with no barrier or resonance calculated, and a negative one means that the step gives out energy. Single points in PySCF, in a triple-zeta basis with diffuse functions (quadruple zeta for CCSD(T)), on ωB97X-D3(BJ) structures, with a shared spin–orbit shift and, unless the value is vertical, zero-point energy. A member may never have been made. Each ion has the lowest form that any start reached. Other isomers weren't searched for, and may lie lower. The check that follows covers only the members that are marked as within it. On 16 measured thresholds of dissociative ionisation (of halomethanes, three hydrides and three carbonyls), ωB97M-V is off by a mean of 0.25 eV (2.1%), which passes the limit of 3% that was set beforehand, as do its trends."], "members": [{"member": "e⁻ + TiF4(NCMe) → TiF4⁺ + MeCN + 2 e⁻", "ωB97M-V": 14.89, "PBE0-D3(BJ)": 14.81, "r²SCAN-D4": 14.85, "B2GP-PLYP-D3(BJ)": 14.96, "CCSD(T)": 15.04}, {"member": "e⁻ + ZrF4(NCMe) → ZrF4⁺ + MeCN + 2 e⁻", "ωB97M-V": 14.57, "PBE0-D3(BJ)": 14.37, "r²SCAN-D4": 14.21, "B2GP-PLYP-D3(BJ)": 14.84, "CCSD(T)": 14.9}, {"member": "e⁻ + HfF4(NCMe) → HfF4⁺ + MeCN + 2 e⁻", "ωB97M-V": 14.85, "PBE0-D3(BJ)": 14.65, "r²SCAN-D4": 14.53, "B2GP-PLYP-D3(BJ)": 15.12, "CCSD(T)": 15.15}, {"member": "e⁻ + GeF4(NCMe) → GeF4⁺ + MeCN + 2 e⁻", "ωB97M-V": 15.02, "PBE0-D3(BJ)": 14.84, "r²SCAN-D4": 14.65, "B2GP-PLYP-D3(BJ)": 15.25}, {"member": "e⁻ + SnF4(NCMe) → SnF4⁺ + MeCN + 2 e⁻", "ωB97M-V": 14.79, "PBE0-D3(BJ)": 14.6, "r²SCAN-D4": 14.43, "B2GP-PLYP-D3(BJ)": 15.03}], "agreement": {"margin": 0.05, "all methods": {"on_each_member's_sign": {"agree": 5, "disagree": 0}, "on_each_pair's_order": {"agree": 6, "disagree": 3, "too_close_to_tell": 1}}, "PBE0-D3(BJ) against ωB97M-V": {"on_each_member's_sign": {"agree": 5, "disagree": 0}, "on_each_pair's_order": {"agree": 7, "disagree": 0, "too_close_to_tell": 3}, "mean_difference": -0.17, "mean_absolute_difference_as_percent_of_the_mean_size": 1.1, "mean_absolute_difference_in_changes_between_members_as_percent_of_their_mean_size": 26.0}, "r²SCAN-D4 against ωB97M-V": {"on_each_member's_sign": {"agree": 5, "disagree": 0}, "on_each_pair's_order": {"agree": 8, "disagree": 1, "too_close_to_tell": 1}, "mean_difference": -0.29, "mean_absolute_difference_as_percent_of_the_mean_size": 2.0, "mean_absolute_difference_in_changes_between_members_as_percent_of_their_mean_size": 70.0}, "B2GP-PLYP-D3(BJ) against ωB97M-V": {"on_each_member's_sign": {"agree": 5, "disagree": 0}, "on_each_pair's_order": {"agree": 8, "disagree": 1, "too_close_to_tell": 1}, "mean_difference": 0.216, "mean_absolute_difference_as_percent_of_the_mean_size": 1.5, "mean_absolute_difference_in_changes_between_members_as_percent_of_their_mean_size": 44.0}, "CCSD(T) against ωB97M-V": {"on_each_member's_sign": {"agree": 3, "disagree": 0}, "on_each_pair's_order": {"agree": 2, "disagree": 0, "too_close_to_tell": 1}, "mean_difference": 0.26, "mean_absolute_difference_as_percent_of_the_mean_size": 1.8, "mean_absolute_difference_in_changes_between_members_as_percent_of_their_mean_size": 56.3}}}, {"quantity": "the threshold at 0 K of dissociative attachment, with the electron on what remains, in eV", "methods_and_checks": ["A threshold is the least energy that an electron has to bring for the parts at rest, with no barrier or resonance calculated, and a negative one means that the step gives out energy. Single points in PySCF, in a triple-zeta basis with diffuse functions (quadruple zeta for CCSD(T)), on ωB97X-D3(BJ) structures, with a shared spin–orbit shift and, unless the value is vertical, zero-point energy. A member may never have been made. Each ion has the lowest form that any start reached. Other isomers weren't searched for, and may lie lower. Thresholds of attachment aren't checked against measurements."], "members": [{"member": "e⁻ + TiF4(NCMe) → TiF4⁻ + MeCN", "ωB97M-V": -1.24, "PBE0-D3(BJ)": -1.07, "r²SCAN-D4": -0.62, "B2GP-PLYP-D3(BJ)": -1.08, "CCSD(T)": -1.07}, {"member": "e⁻ + ZrF4(NCMe) → ZrF4⁻ + MeCN", "ωB97M-V": 0.21, "PBE0-D3(BJ)": 0.17, "r²SCAN-D4": 0.18, "B2GP-PLYP-D3(BJ)": 0.26, "CCSD(T)": 0.22}, {"member": "e⁻ + HfF4(NCMe) → HfF4⁻ + MeCN", "ωB97M-V": 0.44, "PBE0-D3(BJ)": 0.37, "r²SCAN-D4": 0.38, "B2GP-PLYP-D3(BJ)": 0.46, "CCSD(T)": 0.41}, {"member": "e⁻ + GeF4(NCMe) → GeF4⁻ + MeCN", "ωB97M-V": -1.17, "PBE0-D3(BJ)": -1.18, "r²SCAN-D4": -1.21, "B2GP-PLYP-D3(BJ)": -1.06}, {"member": "e⁻ + SnF4(NCMe) → SnF4⁻ + MeCN", "ωB97M-V": -1.71, "PBE0-D3(BJ)": -1.73, "r²SCAN-D4": -1.74, "B2GP-PLYP-D3(BJ)": -1.67}], "agreement": {"margin": 0.05, "all methods": {"on_each_member's_sign": {"agree": 5, "disagree": 0}, "on_each_pair's_order": {"agree": 9, "disagree": 1}}, "PBE0-D3(BJ) against ωB97M-V": {"on_each_member's_sign": {"agree": 5, "disagree": 0}, "on_each_pair's_order": {"agree": 9, "disagree": 1}, "mean_difference": 0.006, "mean_absolute_difference_as_percent_of_the_mean_size": 6.5, "mean_absolute_difference_in_changes_between_members_as_percent_of_their_mean_size": 8.9}, "r²SCAN-D4 against ωB97M-V": {"on_each_member's_sign": {"agree": 5, "disagree": 0}, "on_each_pair's_order": {"agree": 9, "disagree": 1}, "mean_difference": 0.092, "mean_absolute_difference_as_percent_of_the_mean_size": 16.4, "mean_absolute_difference_in_changes_between_members_as_percent_of_their_mean_size": 23.8}, "B2GP-PLYP-D3(BJ) against ωB97M-V": {"on_each_member's_sign": {"agree": 5, "disagree": 0}, "on_each_pair's_order": {"agree": 9, "disagree": 0, "too_close_to_tell": 1}, "mean_difference": 0.076, "mean_absolute_difference_as_percent_of_the_mean_size": 8.0, "mean_absolute_difference_in_changes_between_members_as_percent_of_their_mean_size": 6.1}, "CCSD(T) against ωB97M-V": {"on_each_member's_sign": {"agree": 3, "disagree": 0}, "on_each_pair's_order": {"agree": 3, "disagree": 0}, "mean_difference": 0.05, "mean_absolute_difference_as_percent_of_the_mean_size": 11.1, "mean_absolute_difference_in_changes_between_members_as_percent_of_their_mean_size": 11.9}}}]}